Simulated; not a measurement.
{"formula": "Sr2CaCu2", "space_group": "P4/mbm", "property": "electric field gradients and quadrupole couplings", "method": {"name": "r²SCAN", "program": "dft", "known_error": "In our tests on 74 crystals, 83 quadrupole couplings of various elements lay typically 10% from the measured ones, and within 25% four times in five, though small ones can be far off."}, "notes": ["The gradients are for atoms at rest. Vzz is the tensor's principal value of largest size. A coupling is the size of eQVzz/h, for the isotope's tabulated quadrupole moment Q (Stone, IAEA, INDC(NDS)-0833, 2021)."], "caution": "Some of these results are doubtful; see the notes after them.", "values": {"sites": {"Sr": {"Vzz_1e21_V_per_m2": 3.17, "asymmetry": 0.89, "isotope": "87Sr", "quadrupole_coupling_size_MHz": 23.4, "highest_NQR_line_MHz": 3.64}, "Ca": {"Vzz_1e21_V_per_m2": 0.78, "asymmetry": 0.0, "isotope": "43Ca", "quadrupole_coupling_size_MHz": 0.768, "highest_NQR_line_MHz": 0.165}, "Cu": {"Vzz_1e21_V_per_m2": 2.15, "asymmetry": 0.95, "Vzz_axis": "along c", "isotope": "63Cu", "quadrupole_coupling_size_MHz": 11.5, "highest_NQR_line_MHz": 6.53}}}, "structure": {"cell": {"a": 8.122, "c": 4.557}, "sites": [["Sr", "4g", 0.1714, 0.6714, 0], ["Ca", "2b", 0, 0, 0.5], ["Cu", "4h", 0.3925, 0.8925, 0.5]], "relaxed_in": "r²SCAN", "starting_structure": "a calculated one from the Alexandria database"}, "ground_state": {"method": "r²SCAN", "program": "dft", "energy_above_hull_meV_per_atom": 71, "magnetic_order": "none"}, "notes_on_the_results": {"notes": ["By Löwdin's projections, Cu's d orbitals hold 9.80 electrons, and dxy + dx²−y² − (dxz + dyz)/2 − dz² is 0.00, with z along the axis of Vzz. These counts move charge from anions to cations, so they compare only between sites with like neighbours, and to about 0.03 electron. A positive imbalance makes Vzz more positive, but uneven p orbitals, which aren't counted, often outweigh it.", "At Sr and Ca, a coarser mesh of k-points may change the gradient by up to a quarter, or by 0.04 × 10²¹ V/m² where it is small.", "Where the asymmetry is near 1, Vzz's sign and axis say little."]}, "run_times": {"this_property": ["r²SCAN single point with electric field gradients, 2 runs (10 atoms): 17 s (1,274 k-points) and 19 s (648 k-points) on 16 vCPUs.", "r²SCAN single point (10 atoms, 300 k-points): 33 s on 4 vCPUs (AMD EPYC).", "Together these used 12 vCPU-minutes."]}}